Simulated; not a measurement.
{"title": "SH* → S* + H*, at the two atoms of one dimer (Ge–SH and Ge–H) on Ge(001)-2×1", "sort": "decomposition of an adsorbed fragment", "process": "epitaxy on Ge from the vapour, or its doping, pretreatment or contamination", "equation": "SH* → S* + H*", "surface": "Ge(001)-2×1: rows of dimers, eight to a cell. It is clean but for the reacting site. The site is the two atoms of one dimer (Ge and Ge), of which the first bears SH and the second H. In the equation, * marks a group on the surface.", "series": [{"series": "decomposition of an adsorbed fragment, as the reaction changes (crystal: Ge; face: (001)-2×1; cover of the other sites: none; site: the two atoms of one dimer; other atom's group: H)", "what_changes": "the reaction", "here": "SH* → S* + H*, at the two atoms of one dimer (Ge–SH and Ge–H)"}, {"series": "decomposition of an adsorbed fragment, as the crystal changes (reaction: SH* → S* + H*; face: (001)-2×1; cover of the other sites: none; site: the two atoms of one dimer; other atom's group: H)", "what_changes": "the crystal", "here": "Ge, at the two atoms of one dimer (Ge–SH and Ge–H)"}, {"series": "decomposition of an adsorbed fragment, as the site changes (reaction: SH* → S* + H*; crystal: Ge; face: (001)-2×1; cover of the other sites: none; other atom's group: H)", "what_changes": "the site", "here": "at the two atoms of one dimer (Ge–SH and Ge–H)"}], "method": {"slab": "The slab has 7 atomic layers, and was built at the bulk's r²SCAN+rVV10 lattice constants. Its lowest two layers are held, as is the underside's ending of H. The top's reconstruction and cover were chosen, and weren't tested against others. For this record DFT relaxed all but the 64 held atoms of the slab's 147 (Ge₁₁₂H₃₄S), in a periodic cell of 16.00 by 16.00 Å at 90° (2.56 nm²) that is 25 Å high.", "dft": "Plane-wave PAW DFT in our DFT code, with a cutoff of 510 eV (around which the plane waves fade out), the single k-point (0.25, 0.25), Gaussian smearing of 0.02 eV and a dipole correction. Structures were converged on r²SCAN+rVV10's own forces, to 0.03 eV/Å unless a doubt says otherwise, by our optimiser, in which a learned potential only chooses the next point. Each energy is then a single point with a search for lower electronic states, magnetic ones included. The values in HSE06-D3(BJ), rev-vdW-DF2 and RPBE are such single points on r²SCAN+rVV10's structures, and not those methods' own minima or saddles. RPBE has no dispersion term, so can put a state that dispersion binds, as it does a large adsorbed molecule, far too high.", "search": "Paths were searched with the potential PET-MAD (PET-MAD-S 1.6, learned from r²SCAN without spin), with D3(BJ) added. From 18 choices of reacting atoms it relaxed 110 poses with the bonds half made, tried to climb from 16 of them to saddles, and drove the bonds from 10 other starts, and found 13 paths, repeats included. The choices were of these sorts: the group's H moves to a surface Ge atom that is two bonds from its site, and its S atom bonds to a surface Ge atom that is bonded to its site; the group's H moves to a surface Ge atom that is two bonds from its site, and its S atom bonds to a surface Ge atom that is two bonds from its site; the group's H moves to a surface Ge atom that is three or more bonds from its site, and its S atom bonds to a surface Ge atom that is bonded to its site; the group's H moves to a surface Ge atom that is three or more bonds from its site, and its S atom bonds to a surface Ge atom that is two bonds from its site. 4 of the lowest paths were then tried in DFT. The record gives one that runs downhill from the gas if there is one, and otherwise the lowest, preferring those without side reactions. Each saddle has a negative curvature in DFT, and was followed down on both sides. A lower path, or another reaction altogether, may exist.", "zero_point_terms": "They are harmonic, from the vibrations of 12 atoms at and around the reacting bonds, with all the others held. Each is for r²SCAN+rVV10's own states, and needn't suit a method whose value is between others.", "warnings": "The optimiser's points go through the program's interface for dynamics, which can warn of a trajectory's energy whenever the search jumps to an unrelated structure. A real change of electronic state at a given structure shows against its single point, and is then listed as a doubt."}, "known_errors": ["This sort of step missed our check against measurements. Against a barrier that we estimated from the measured lifetime of SiH₃ on Si(001) and an assumed prefactor, with zero-point terms added and the lowest of our mechanisms, r²SCAN+rVV10 was 0.34 eV too low (36% of its size). On the same structures the error was 0.34 eV (37%) in HSE06-D3(BJ), 0.53 eV (56%) in rev-vdW-DF2, 0.40 eV (43%) in RPBE.", "In 94 random steps of this kind, a second search with two to four times the tries found a path more than 0.1 eV lower, or one with no barrier, in 6, where barriers averaged 1.0 eV. Six slower ones hadn't ended, and neither search can find a mechanism that wasn't among its routes.", "On our structures, mostly of non-metals, VASP's single points repeated 133 of r²SCAN+rVV10's barriers to 0.008 eV on average (1% of their mean size), and 159 reaction energies to 0.012 eV (1%). A finer k-mesh moved such values by under 0.01 eV on average (under 1%), and by 0.17 eV at most.", "Energies are electronic ones, extrapolated to no smearing, with no zero-point, thermal or entropy terms and no spin–orbit coupling. They hold for this slab and coverage, and the slab's size wasn't varied for this case."], "reacting_bonds": {"site_and_mechanism": "the group's H moves to a surface Ge atom that is two bonds from its site, and its S atom bonds to a surface Ge atom that is bonded to its site", "bonds_to_form": ["H147–Ge15", "S146–Ge12"], "bonds_to_break": ["S146–H147"], "bonds_free_to_break_or_stay": ["Ge11–Ge12"]}, "outcome": "Two saddles were found on the path.", "values": [{"quantity": "barrier", "definition": "The energy of saddle 1 less that of the surface before the step. It's the path's largest rise from a minimum to a later saddle. The path itself starts 0.06 eV above the latter, and no barrier between those two was calculated. In rev-vdW-DF2 and RPBE, another of the path's saddles or minima gives a larger value, which is the one given.", "eV": {"r²SCAN+rVV10": 1.11, "HSE06-D3(BJ)": 1.28, "rev-vdW-DF2": 1.15, "RPBE": 1.22}, "agreement": "The slab's 3 methods with dispersion span 0.17 eV, or 15% of r²SCAN+rVV10's value.", "zero_point_term_to_add_eV": {"r²SCAN+rVV10": -0.08}}, {"quantity": "reverse barrier", "definition": "The energy of saddle 1 less that of the path's end. It's the largest such rise on the way back from the path's end. In rev-vdW-DF2 and RPBE, another of the path's saddles or minima gives a larger value, which is the one given.", "eV": {"r²SCAN+rVV10": 1.11, "HSE06-D3(BJ)": 1.22, "rev-vdW-DF2": 1.16, "RPBE": 1.04}, "agreement": "The slab's 3 methods with dispersion span 0.11 eV, or 10% of r²SCAN+rVV10's value.", "zero_point_term_to_add_eV": {"r²SCAN+rVV10": -0.07}}, {"quantity": "reaction energy", "definition": "The energy of the path's end less that of the surface before the step. It's negative where the step releases energy. The product is the minimum in which this path ends, and may not be the lowest.", "eV": {"r²SCAN+rVV10": 0.0, "HSE06-D3(BJ)": 0.06, "rev-vdW-DF2": -0.01, "RPBE": 0.18}, "agreement": "The slab's 3 methods with dispersion lie on both sides of zero, and span 0.07 eV.", "zero_point_term_to_add_eV": {"r²SCAN+rVV10": -0.01}}], "rate_constants": {"about": "log₁₀ of rates in s⁻¹ over one saddle at one site, by harmonic transition-state theory. Each takes its method's energies, and r²SCAN+rVV10's quantum vibrations of the atoms that the zero-point terms cover, with those under 50 cm⁻¹ raised to that. The spread is that of the methods with dispersion. It isn't the whole error, since tunnelling, other paths, anharmonic motion and the other atoms' entropy are left out. None is given where a barrier is too low for the theory, or from a molecule that the method binds by under 3kT. They haven't been checked against measurements, and aren't rates of growth or etching.", "tables": [{"of": "From the surface before the step over saddle 1. In rev-vdW-DF2 and RPBE another saddle or minimum gives a larger rise, so there the step is probably slower.", "rates": [{"celsius": 300, "log10_per_second": {"r²SCAN+rVV10": 2.9, "HSE06-D3(BJ)": 1.4, "rev-vdW-DF2": 3.0, "RPBE": 2.3}, "spread_in_decades": 1.6}, {"celsius": 400, "log10_per_second": {"r²SCAN+rVV10": 4.3, "HSE06-D3(BJ)": 3.0, "rev-vdW-DF2": 4.4, "RPBE": 3.8}, "spread_in_decades": 1.4}, {"celsius": 500, "log10_per_second": {"r²SCAN+rVV10": 5.3, "HSE06-D3(BJ)": 4.2, "rev-vdW-DF2": 5.4, "RPBE": 4.8}, "spread_in_decades": 1.2}]}, {"of": "Backwards from the path's end over saddle 1. In rev-vdW-DF2 and RPBE another saddle or minimum gives a larger rise, so there the step is probably slower.", "rates": [{"celsius": 300, "log10_per_second": {"r²SCAN+rVV10": 3.5, "HSE06-D3(BJ)": 2.5, "rev-vdW-DF2": 3.6, "RPBE": 4.5}, "spread_in_decades": 1.1}, {"celsius": 400, "log10_per_second": {"r²SCAN+rVV10": 4.9, "HSE06-D3(BJ)": 4.1, "rev-vdW-DF2": 4.9, "RPBE": 5.7}, "spread_in_decades": 0.8}, {"celsius": 500, "log10_per_second": {"r²SCAN+rVV10": 5.9, "HSE06-D3(BJ)": 5.2, "rev-vdW-DF2": 6.0, "RPBE": 6.7}, "spread_in_decades": 0.8}]}]}, "notes": ["Where two minima follow each other on the path, the saddle between them wasn't located. They can differ in conformation or in bonding.", "A separate search over sites and conformers found no product of this equation alone that lies more than 0.05 eV below this path's."], "states": {"about": "All of these are r²SCAN+rVV10's, unless a key names another method. An atom's number is its place in the cell, and a bonded neighbour is any atom within about 1.3 times the sum of the covalent radii, which at a saddle can be a mere contact. Energies count from the surface before the step, with any arriving gas far away. An imaginary wavenumber is from DFT's curvature along a direction that the optimiser's model gave, so its size is a lower limit. Stiff vibrations are the harmonic ones above 1300 cm⁻¹, of the atoms around the reacting bonds alone. Bader's charges are left out where their basins were doubtful, and on a slab with covalent bonds between like atoms, where their signs can mislead. Löwdin's are on another scale, and are too positive by the electrons that their orbitals miss, as their mean shows. Atoms' moments are Hirshfeld's. A slab's gap and edges are those of the whole thin slab at its k-points, surface states and underside included, so they aren't the material's own. Those points omit Γ, so they can overstate even the slab's gap, and serve only to compare states. The dipole is the whole cell's, and is positive where its positive end is on top.", "in_order": [{"state": "the surface before the step", "is": "a minimum", "energy_eV": 0.0, "lengths_Å": {"H147–Ge15": 5.14, "S146–Ge12": 3.84, "S146–H147": 1.34, "Ge11–Ge12": 2.5}, "stiff_vibrations_per_cm": [2046, 2671], "bonded_neighbours_Å": {"Ge11": "S146 2.25, Ge23 2.47, Ge27 2.47, Ge12 2.50", "Ge12": "H145 1.54, Ge28 2.46, Ge24 2.46, Ge11 2.50", "Ge15": "Ge31 2.44, Ge27 2.44, Ge16 2.51", "S146": "H147 1.34, Ge11 2.25", "H147": "S146 1.34"}, "loewdin_charges_e": {"Ge11": 0.22, "Ge12": 0.08, "Ge15": 0.22, "S146": -0.21, "H147": 0.15, "mean of all atoms": 0.03}, "gap_eV": {"r²SCAN+rVV10": 0.75, "HSE06-D3(BJ)": 1.1}, "band_edges_from_the_vacuum_eV": {"r²SCAN+rVV10": {"highest_filled": -5.22, "lowest_empty": -4.48}, "HSE06-D3(BJ)": {"highest_filled": -5.33, "lowest_empty": -4.23}}, "dipole_e_Å": -0.22}, {"state": "the path's start", "is": "a minimum", "energy_eV": 0.06, "lengths_Å": {"H147–Ge15": 3.42, "S146–Ge12": 3.97, "S146–H147": 1.35, "Ge11–Ge12": 2.51}}, {"state": "saddle 1", "is": "a saddle", "energy_eV": 1.11, "lengths_Å": {"H147–Ge15": 1.65, "S146–Ge12": 3.86, "S146–H147": 2.1, "Ge11–Ge12": 2.51}, "angles_deg": {"S146–H147–Ge15": 144, "H147–S146–Ge12": 91, "Ge11–Ge12–S146": 31}, "imaginary_wavenumber_per_cm": 512, "stiff_vibrations_per_cm": [1363, 2060], "bonded_neighbours_Å": {"Ge11": "S146 2.14, Ge27 2.46, Ge12 2.51, Ge23 2.53", "Ge12": "H145 1.54, Ge28 2.45, Ge24 2.46, Ge11 2.51", "Ge15": "H147 1.65, Ge27 2.45, Ge16 2.48, Ge31 2.50", "S146": "Ge11 2.14", "H147": "Ge15 1.65"}, "loewdin_charges_e": {"Ge11": 0.26, "Ge12": 0.09, "Ge15": 0.04, "S146": -0.41, "H147": 0.06, "mean of all atoms": 0.03}, "gap_eV": {"r²SCAN+rVV10": 0.65, "HSE06-D3(BJ)": 1.01}, "dipole_e_Å": -0.48}, {"state": "intermediate 1", "is": "a minimum", "energy_eV": 0.72, "lengths_Å": {"H147–Ge15": 1.53, "S146–Ge12": 3.93, "S146–H147": 4.05, "Ge11–Ge12": 2.53}}, {"state": "intermediate 2", "is": "a minimum", "energy_eV": 0.76, "lengths_Å": {"H147–Ge15": 1.54, "S146–Ge12": 3.74, "S146–H147": 4.03, "Ge11–Ge12": 2.54}}, {"state": "saddle 2", "is": "a saddle", "energy_eV": 1.0, "lengths_Å": {"H147–Ge15": 1.54, "S146–Ge12": 2.68, "S146–H147": 4.24, "Ge11–Ge12": 2.64}, "angles_deg": {"S146–H147–Ge15": 91, "H147–S146–Ge12": 99, "Ge11–Ge12–S146": 48}, "imaginary_wavenumber_per_cm": 148, "stiff_vibrations_per_cm": [2029, 2064], "bonded_neighbours_Å": {"Ge11": "S146 2.15, Ge27 2.46, Ge23 2.46, Ge12 2.64", "Ge12": "H145 1.54, Ge28 2.47, Ge24 2.47, Ge11 2.64, S146 2.68", "Ge15": "H147 1.54, Ge27 2.45, Ge31 2.46, Ge16 2.51", "S146": "Ge11 2.15, Ge12 2.68", "H147": "Ge15 1.54"}, "loewdin_charges_e": {"Ge11": 0.28, "Ge12": 0.2, "Ge15": 0.11, "S146": -0.3, "H147": -0.01, "mean of all atoms": 0.03}, "moments_muB": {"cell": 0.0, "Ge16": -0.52, "S146": 0.36, "Ge11": 0.18}, "gap_eV": {"r²SCAN+rVV10": 0.36, "HSE06-D3(BJ)": 0.7}, "dipole_e_Å": -0.31}, {"state": "the path's end", "is": "a minimum", "energy_eV": 0.0, "lengths_Å": {"H147–Ge15": 1.54, "S146–Ge12": 2.31, "S146–H147": 4.37, "Ge11–Ge12": 3.47}, "stiff_vibrations_per_cm": [2021, 2030], "bonded_neighbours_Å": {"Ge11": "S146 2.19, Ge27 2.41, Ge23 2.41", "Ge12": "H145 1.55, S146 2.31, Ge24 2.45, Ge28 2.45", "Ge15": "H147 1.54, Ge27 2.46, Ge31 2.47, Ge16 2.57", "S146": "Ge11 2.19, Ge12 2.31", "H147": "Ge15 1.54"}, "loewdin_charges_e": {"Ge11": 0.37, "Ge12": 0.26, "Ge15": 0.09, "S146": -0.25, "H147": -0.02, "mean of all atoms": 0.03}, "gap_eV": {"r²SCAN+rVV10": 0.74, "HSE06-D3(BJ)": 1.08}, "dipole_e_Å": -0.24}]}, "structures": {"about": "Positions in Å of the reacting groups and the atoms that hold them, with the vacuum along +z. The slab is periodic in its plane, so two bonded atoms may be printed a cell apart. The minima and saddles are r²SCAN+rVV10's.", "the path's start": "Ge11 8.72 8.04 15.27; Ge12 11.23 7.96 15.33; Ge15 8.51 12.01 15.71; Ge16 10.87 12.00 14.94; Ge23 8.08 6.01 14.05; Ge24 11.87 5.91 14.13; Ge27 8.11 10.12 14.10; Ge28 11.91 9.96 14.07; Ge31 8.12 13.99 14.18; H145 11.73 8.03 16.78; S146 7.80 7.90 17.32; H147 7.97 9.21 17.59", "saddle 1": "Ge11 8.74 8.22 15.45; Ge12 11.24 7.97 15.35; Ge15 8.54 11.91 15.42; Ge16 10.97 11.96 14.92; Ge23 8.06 6.12 14.21; Ge24 11.88 5.92 14.15; Ge27 8.14 10.03 13.90; Ge28 11.94 9.92 14.03; Ge31 8.06 14.05 14.22; H145 11.83 8.09 16.76; S146 8.08 8.94 17.36; H147 8.25 10.94 16.72", "saddle 2": "Ge11 8.82 8.00 15.22; Ge12 11.46 7.97 15.36; Ge15 8.72 12.05 15.35; Ge16 11.23 12.01 15.38; Ge23 8.08 5.95 14.08; Ge24 11.87 5.87 14.12; Ge27 8.09 10.05 14.08; Ge28 11.90 10.03 14.07; Ge31 8.11 14.09 14.13; H145 12.38 8.00 16.60; S146 9.56 8.01 17.25; H147 8.19 12.00 16.79", "the path's end": "Ge11 8.50 8.03 15.04; Ge12 11.96 8.01 15.33; Ge15 8.88 12.05 15.41; Ge16 11.42 11.98 15.82; Ge23 8.03 5.89 14.03; Ge24 11.95 5.89 14.12; Ge27 8.04 10.18 14.05; Ge28 11.95 10.16 14.14; Ge31 8.13 14.05 14.16; H145 13.00 7.98 16.48; S146 10.03 8.04 16.60; H147 8.11 11.97 16.75"}, "run_times": ["relaxations with the learned potential PET-MAD and D3(BJ) (147 atoms): 41 s on 8 vCPUs (AMD EPYC).", "r²SCAN+rVV10 relaxation in our DFT code, with the learned potential PET-MAD choosing the steps, 13 runs (147 to 149 atoms): 116 to 2,493 s each on 16 vCPUs (AMD EPYC, Intel Xeon).", "r²SCAN+rVV10 single point in our DFT code, with a search for lower electronic states, 26 runs (147 atoms): 203 to 2,953 s each on 16 vCPUs (AMD EPYC, AMD EPYC 9755, Intel Xeon, Intel Xeon 6975P-C).", "search for the step's paths with the learned potential PET-MAD and D3(BJ) (147 atoms): 3,558 s on 16 vCPUs (AMD EPYC).", "r²SCAN+rVV10 search for saddles and their ends in our DFT code, with the learned potential PET-MAD choosing the steps, 3 runs (147 atoms): 3,456 to 10,477 s each on 16 vCPUs (AMD EPYC, Intel Xeon).", "rev-vdW-DF2 single point in our DFT code, with a search for lower electronic states (147 atoms): 265 s on 16 vCPUs (Intel Xeon 6975P-C).", "RPBE single point in our DFT code, with a search for lower electronic states (147 atoms): 299 s on 16 vCPUs (AMD EPYC 9755).", "HSE06-D3(BJ) single point in our DFT code, with a search for lower electronic states (147 atoms): 39 s on one H100.", "rev-vdW-DF2 single points on 3 structures in our DFT code, with a search for lower electronic states (147 atoms): 1,620 s on 16 vCPUs (Intel Xeon Platinum 8488C).", "RPBE single points on 3 structures in our DFT code, with a search for lower electronic states (147 atoms): 1,163 s on 16 vCPUs (Intel Xeon).", "HSE06-D3(BJ) single points on 3 structures in our DFT code, with a search for lower electronic states (147 atoms): 114 s on one H100.", "r²SCAN+rVV10 force constants by finite differences in our DFT code, 9 runs (147 atoms): 1,460 to 14,695 s each on 16 vCPUs (AMD EPYC, AMD EPYC 9755, Intel Xeon, Intel Xeon 6975P-C, Intel Xeon Platinum 8488C).", "rev-vdW-DF2 single points on 4 structures in our DFT code, with a search for lower electronic states (147 atoms): 1,228 s on 16 vCPUs (Intel Xeon).", "RPBE single points on 4 structures in our DFT code, with a search for lower electronic states (147 atoms): 783 s on 16 vCPUs (AMD EPYC).", "HSE06-D3(BJ) single points on 4 structures in our DFT code, with a search for lower electronic states (147 atoms): 148 s on one H100.", "search for the lowest product with the learned potential PET-MAD and D3(BJ) (147 atoms): 626 s on 16 vCPUs (AMD EPYC)."]}